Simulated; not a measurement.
{"formula": "MnFe2Sn3", "space_group": "Cmmm", "property": "relaxed structure and formation energy", "method": {"name": "r²SCAN", "program": "dft", "known_error": "On magnetic metals in our tests, it missed measured formation enthalpies by 0.08 eV per atom and volumes by 2% on average. Its competing phases and elements may have used one too. Put on one zero, their energies agreed within 0.13 meV per atom in nine of ten, but about one magnetic run in fifty ended in another state."}, "notes": ["A learned potential took the relaxation's first steps, and DFT finished it. No distortion of lower symmetry was looked for, except any that an order of spins or orbitals brings, so the crystal may be unstable against one.", "The values with spin–orbit coupling rest on a further run, with no atom moved and the spins started along c. All the others leave it out.", "The hull is built from a list of measured and predicted phases of these elements, in the same method. Most of those were relaxed by a learned potential and then loosely by DFT, which in a few left the potential's cell as it was.", "In our tests the cohesive energies of 22 transition metals missed by 0.4 eV per atom on average, and a compound carries its elements' errors in proportion.", "The states at the Fermi level are averaged over about 0.1 eV.", "A label such as Sn1 counts that element's sites, in the structure's order.", "Our list of phases has no other structure of this formula, so none was compared.", "r²SCAN puts the magnetic metals Cr, Fe and Co too low in energy beside many of their compounds, so one that has been made can seem unstable, most of all where that element is among its competing phases. In our tests, the formation energies of CoSb, Co₂P, Zr₂Co, HfCo₂, FeGe, FeSi and Cr₃Si lay about 0.1 to 0.2 eV per atom above measured ones, but those of Pt's alloys with Cr or Fe (CrPt₃, FePt, FePt₃ and Fe₃Pt) lay about as far below. r²SCAN puts grey tin, the reference for Sn, about 0.1 eV per atom too far below white tin, the metal (against the real difference in Mehl et al., arXiv:2010.07168). So a metal's formation energy can be about 0.1 eV too high for each Sn atom, as our fit to measured intermetallics also finds, with a wide scatter. That changes its energy above the hull only where elemental Sn is a competing phase.", "r²SCAN can give a metal moments that are too large, or that the real one lacks, and can choose the wrong order."], "values": {"formation_energy_eV_per_atom": 0.023, "energy_above_hull_meV_per_atom": 40, "cohesive_energy_eV_per_atom": 3.7, "band_gap_eV": 0.0, "states_at_fermi_level_per_eV_per_atom": 0.62, "unenhanced_sommerfeld_coefficient_mJ_per_K2_per_mol_of_atoms": 1.46, "density_g_per_cm3": 7.74, "volume_Å3_per_atom": 18.7, "magnetic_order": "ferromagnetic", "kind_of_order_is_decided_in_this_method": true, "net_moment_μB_per_formula_unit": 7.55, "formation_energy_with_spin_orbit_eV_per_atom": 0.024, "band_gap_with_spin_orbit_eV": 0.0, "states_at_fermi_level_with_spin_orbit_per_eV_per_atom": 0.61, "dimensions_of_bonding": 3, "is_polar": false, "nearest_neighbours_Å": {"Fe–Fe": 2.66, "Mn–Sn": 2.66, "Fe–Sn": 2.68}, "neighbours": {"Mn": "6 Sn (2 at 2.66 and 4 at 2.75 Å) and 4 Fe at 2.68 Å", "Fe": "2 Fe at 2.66 Å, 2 Mn at 2.68 Å and 6 Sn (2 at 2.68 and 4 at 2.73 Å)", "Sn1": "2 Mn at 2.66 Å and 4 Fe at 2.68 Å", "Sn2": "4 Fe at 2.73 Å, 2 Mn at 2.75 Å and 3 Sn (2 at 3.07 and 1 at 3.13 Å)"}, "lowest_mixture_of_other_formulas": [{"formula": "Sn", "share_of_atoms": 0.389}, {"formula": "Fe", "share_of_atoms": 0.333}, {"formula": "Mn3Sn2", "space_group": "Pnma", "share_of_atoms": 0.278, "formation_energy_eV_per_atom": -0.062, "structure_is_from": "the Materials Project"}], "energy_above_that_mixture_meV_per_atom": 40}, "structure": {"cell": {"a": 5.326, "b": 9.321, "c": 4.519}, "sites": [["Mn", "2a", 0, 0, 0], ["Fe", "4e", 0.25, 0.25, 0], ["Sn", "2b", 0.5, 0, 0], ["Sn", "4j", 0, 0.1681, 0.5]], "relaxed_in": "r²SCAN", "before_relaxation": {"source": "a calculated one from the Open Quantum Materials Database", "space_group": "Cmmm", "cell": {"a": 5.308, "b": 9.184, "c": 4.464}, "sites": [["Mn", "2a", 0, 0, 0], ["Fe", "4e", 0.25, 0.25, 0], ["Sn", "2b", 0.5, 0, 0], ["Sn", "4j", 0, 0.1672, 0.5]]}}, "notes_on_the_results": {"notes": ["The formation energy is relative to antiferromagnetic δ-Mn (lower in r²SCAN than its usual form), ferromagnetic bcc Fe and grey Sn.", "The relaxed crystal is itself among the listed phases, one from OQMD."]}, "run_times": {"relaxation_and_ground_state": ["The learned potential PET-OMat, first guess at the structure, which DFT may not use (6 atoms): 8 s on 4 vCPUs (AMD EPYC).", "r²SCAN single point, 10 runs (spin-polarised): from 5 s (6 atoms, 96 k-points) to 42 s (12 atoms, 384 k-points) on 4 vCPUs, summing to 3.6 min.", "r²SCAN single point, 3 runs (spin-polarised, light settings): from 9 s (6 atoms, 360 k-points) to 11 s (12 atoms, 180 k-points) on 16 vCPUs, summing to 29 s.", "r²SCAN relaxation (6 atoms, 336 k-points, spin-polarised, 6 steps): 19 s on 4 vCPUs (Intel Xeon 6975P-C).", "r²SCAN relaxation, 4 runs (12 atoms, spin-polarised): from 12 s (180 k-points, 5 steps) to 27 s (180 k-points, 7 steps) on 16 vCPUs, summing to 68 s.", "r²SCAN single point with band energies (6 atoms, 768 k-points, bands at 315 k-points, spin-polarised): 38 s on 4 vCPUs (AMD EPYC 9R45).", "r²SCAN single point with density of states (6 atoms, 216 k-points, 1,728-point k-mesh for the density of states, spin-polarised): 11 s on 16 vCPUs (AMD EPYC).", "r²SCAN+SOC single point with density of states (6 atoms, 216 k-points, 1,728-point k-mesh for the density of states): 65 s on 16 vCPUs (AMD EPYC).", "Together these used 65 vCPU-minutes."]}}